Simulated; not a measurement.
{"formula": "RbCr5Se8", "space_group": "C2/m", "property": "band gap and magnetic moments under pressure", "method": {"name": "r²SCAN, from cells of slightly less and more volume with the shape and atoms relaxed, at 0 K", "program": "dft", "known_error": "In our tests of r²SCAN on nine mostly stiff crystals without moments, the gap's dE/d ln V was on average 1.0 eV from the measured one and its dE/dP 7 meV per GPa, though a soft crystal's error per GPa can be many times that, and those tests say nothing of a magnet's slopes."}, "notes": ["The remaining notes are on the crystal's structure and ground state.", "r²SCAN can choose the wrong magnetic order, or give one to a crystal that really has none."], "caution": "Some of these results are doubtful; see the notes after them.", "structure": {"cell": {"a": 18.975, "b": 3.683, "c": 9.157, "beta": 105.06}, "sites": [["Rb", "2a", 0, 0, 0], ["Cr", "2d", 0, 0.5, 0.5], ["Cr", "4i", 0.1586, 0, 0.4777], ["Cr", "4i", 0.2046, 0, 0.8343], ["Se", "4i", 0.0758, 0, 0.6517], ["Se", "4i", 0.2614, 0, 0.3431], ["Se", "4i", 0.3291, 0, 0.0115], ["Se", "4i", 0.4143, 0, 0.6719]], "relaxed_in": "r²SCAN", "starting_structure": "a calculated one from the Materials Project"}, "values": {"gap_slope_with_pressure_meV_per_GPa": -38.1, "gap_slope_with_log_volume_eV": 1.92, "least_direct_gap_slope_with_log_volume_eV": 0.83, "log_moment_slope_with_log_volume": 0.4, "hydrostatic_bulk_modulus_GPa": 50.4}, "ground_state": {"method": "r²SCAN", "program": "dft", "energy_above_hull_meV_per_atom": 0, "band_gap_eV": 0.49, "magnetic_order": "ferromagnetic"}, "notes_on_the_results": {"notes": ["With 2% less and more volume (steps of 0.02 in ln V), and the shape and atoms relaxed, in the same magnetic order, the pressure changes by +1.06 and −0.96 GPa, which is a bulk modulus of 50.4 GPa. Each 1% of volume changes a by 0.34%, b by 0.25% and c by 0.48%, and the angles too.", "The r²SCAN gap changes by −40 meV when squeezed and by +36 meV when stretched, so dE/d ln V is 1.92 eV and dE/dP is −38.1 meV per GPa.", "The least direct gap changes by −19 meV when squeezed and by +15 meV when stretched, so its dE/d ln V is 0.83 eV and its dE/dP is −16.5 meV per GPa.", "The integral of the spin density's size, which is 1.27 μB per atom, changes by −0.79% when squeezed and by +0.80% when stretched, so d ln m/d ln V is 0.40. The net moment doesn't change.", "A slope of under 1 eV in the volume is within the method's error, so even its sign is unsure.", "The remaining notes are on the crystal's structure and ground state.", "The gap depends on the magnetic order: on the k-points of the final runs in r²SCAN, an order with opposed spins at +2.3 meV per Cr has a gap about 0.4 eV wider than the given order's.", "Without a U, the gap in r²SCAN of a compound with moments on an open d shell can be several times too narrow."]}, "run_times": {"this_property": ["r²SCAN relaxation in a fixed cell, 7 runs (14 atoms, 144 k-points, spin-polarised): from 25 s (2 steps) to 53 s (5 steps) on 16 vCPUs (AMD EPYC), summing to 4.5 min.", "r²SCAN single point with band energies, 3 runs (14 atoms, 144 k-points, bands at 49 k-points, spin-polarised): 25 to 27 s each on 16 vCPUs (AMD EPYC), summing to 78 s.", "Together these used 92 vCPU-minutes."]}}